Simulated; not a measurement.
{"formula": "Cu2HgSnTe4", "space_group": "I-42m", "property": "point defect", "of": {"defect": "Hg vacancy"}, "method": {"name": "HSE06 supercell at one k-point, with the atoms held where r²SCAN+rVV10 left them after a search in PBEsol, and corrected for its size", "program": "VASP 6.6.1, with our DFT code for the band gap and the permittivities, and pydefect 0.10.1 for the correction", "known_error": "This sort of defect wasn't checked systematically, but donors' levels deeper than 0.1 eV were 0.3 eV from measured ones on average, and anion vacancies' 0.5 eV; those tests had no host whose gap r²SCAN closes."}, "notes": ["Charges from +2 to −2 were calculated, in a supercell of 48 atoms whose images lie 11.6 Å apart. There, at one mean-value k-point, away from Γ, VASP relaxed ten defect structures with PBEsol, and then, with r²SCAN+rVV10, the best at each charge that the defect held. A relaxation stops, often at its first step in the second functional, once it is predicted to gain under 4 meV more in the first or 8 meV in the second, and that gain is counted. One that runs out of steps may have up to 50 meV left. The size correction (after Kumagai and Oba) uses a static permittivity of 13.0 to 14.7 by axis, from our DFT code's perturbation theory with r²SCAN. That functional gives this crystal next to no gap, so the permittivity is a rough one, from a coarse k-mesh that avoids the points of high symmetry, and with the response to a field in HSE06.", "At a charge of 0 or above, the vacancy's holes can bond the anions around it in many ways. So further starting structures brought those anions together, or moved one towards the empty site. The most promising new structures, if any, were also relaxed in r²SCAN+rVV10, and count where it finds them clearly lower. A still lower one isn't ruled out.", "A shallow level's depth isn't the hybrid's own, since the model takes its mass and permittivity from the study in r²SCAN.", "The remaining notes are on the crystal's structure and ground state.", "r²SCAN+rVV10 puts Cu's and Ag's filled d levels too high, so such a compound's gap is typically 0.6 to 1.1 eV too narrow, and can close."], "caution": "Some of these results are doubtful; see the notes after them.", "structure": {"cell": {"a": 6.22, "c": 12.295}, "sites": [["Cu", "4d", 0, 0.5, 0.25], ["Hg", "2a", 0, 0, 0], ["Sn", "2b", 0, 0, 0.5], ["Te", "8i", 0.2476, 0.2476, 0.3574]], "relaxed_in": "r²SCAN+rVV10", "starting_structure": "a calculated one from the Materials Project"}, "values": {"host_band_gap_eV": 0.39, "stable_charges": [0, -1, -2], "further_charges_may_be_stable": true, "transition_levels": [{"charges": "0/-1", "above_valence_band_eV": 0.03, "below_conduction_band_eV": 0.36, "kind": "shallow acceptor"}, {"charges": "-1/-2", "above_valence_band_eV": 0.1, "below_conduction_band_eV": 0.29, "kind": "shallow acceptor"}]}, "ground_state": {"method": "r²SCAN+rVV10", "program": "our DFT code", "energy_above_hull_meV_per_atom": 2, "magnetic_order": "none"}, "notes_on_the_results": {"notes": ["VASP then ran HSE06 on two of the defect's structures and on the perfect cell, with the atoms held. Those are the states that were stable in r²SCAN or might become so, and the hybrid hasn't tested any other charge. The valence-band top is the perfect cell's highest level, moved by r²SCAN's step from its k-point to the true top, and the gap of 0.4 eV is HSE06's by our DFT code. Spin–orbit coupling is left out, and may narrow that gap by up to a few tenths of an eV.", "As the Fermi level rises through the gap, the defect's charge goes from 0 to −1, then −2. (0/−1) is shallow: no deeper state of its hole was found, and a hydrogen-like model with a calculated band mass of 0.36 free-electron masses binds it by roughly 0.025 eV. (−1/−2) is shallow: no deeper state of its hole was found, and a hydrogen-like model with a calculated band mass of 0.36 free-electron masses binds it by roughly 0.098 eV. No positive state was found to be stable in the gap.", "Counting from the valence-band top, the study from r²SCAN+rVV10's energies, in the same gap, has (0/−1) shallow, about 0.025 eV from the valence-band top by a hydrogen-like model; (−1/−2) shallow, about 0.098 eV from the valence-band top by a hydrogen-like model.", "At a charge of −2, its 4 nearest Te (at first 2.83 Å away) move about 0.25 Å inwards.", "In HSE06 some of the charge is in a band at a charge of −1, so that state is left out.", "These further numbers aren't settled. A state at a charge of −1 isn't counted, since some of the charge is in a band. If it is counted, then by HSE06's own states, at −1 and −2, (−1/−2) lies 0.09 eV below the conduction-band bottom. The energy of so spread a hole depends on the cell. At its one k-point, the perfect crystal's highest filled level lies 0.14 eV below the valence-band top, and the hole gains up to 0.09 eV by exchange with itself.", "With so narrow a gap in r²SCAN the bands are far from parabolic, so the band mass is rough, and so is a shallow level's depth.", "The study in r²SCAN has these doubts, which the hybrid hasn't tested. With the Fermi level at the conduction-band bottom, Cu on Hg's site and a distant vacancy of Cu together cost 0.6 eV less, so there this vacancy may turn into such a pair.", "In r²SCAN+rVV10 the crystal's bands meet or nearly do, so its step to the valence-band top is rough."]}, "run_times": {"this_property": ["Our DFT code, r²SCAN single point, 2 runs (8 atoms): 10 s (36 k-points) and 32 s (392 k-points) on 4 vCPUs (Intel Xeon).", "Our DFT code, r²SCAN single point with band energies, 2 runs (8 atoms, 200 k-points): 13 s (bands at 100 k-points) and 20 s (bands at 301 k-points) on 16 vCPUs (AMD EPYC).", "Our DFT code, r²SCAN single point with band energies, 2 runs (8 atoms): 13 s (75 k-points, bands at 4 k-points) and 23 s (200 k-points, bands at 7 k-points) on 4 vCPUs (Intel Xeon).", "Our DFT code, HSE06 single point with band energies, 2 runs (8 atoms, 75 k-points): 35 s (bands at 1 k-point) and 80 s (bands at 3 k-points) on 16 vCPUs (AMD EPYC).", "Our DFT code, HSE06 single point (8 atoms, 75 k-points): 46 s on 16 vCPUs (AMD EPYC).", "Our DFT code, r²SCAN DFPT permittivity and Born charges with their ground state, stopped by an error (8 atoms, 32 k-points): 15 s on 16 vCPUs (AMD EPYC).", "Our DFT code, HSE06 DFPT permittivity and Born charges with their ground state (8 atoms, 32 k-points): 32 min on 16 vCPUs (AMD EPYC).", "Our DFT code, r²SCAN DFPT Γ-point phonons with their ground state (8 atoms, 32 k-points): 43 min on 4 vCPUs (Intel Xeon).", "pydefect, finite-size charge corrections, 7 runs: 2 to 4 s each on 4 vCPUs (AMD EPYC), summing to 19 s.", "Its runs, timed or not, include those on the perfect crystal, and the semilocal search for the defect's structures."]}}